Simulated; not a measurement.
{"formula": "C2H7MnO8P", "space_group": "P2_1/c", "property": "one free layer's structure and bands, and the energy to peel it off the crystal", "method": {"name": "r²SCAN+U+rVV10 (U = 1.7 eV on Mn), with HSE06 for the gap that is marked so", "program": "dft", "known_error": "Layers with moments or a Hubbard U are all but untested against measurement, and in our tests of r²SCAN+rVV10 on others its exfoliation energies lay within the wide scatter of measurements for three crystals and 35% under the one measurement for a fourth, the gaps of 11 monolayers were on average a fifth narrower than tunnelling spectra give on a substrate (which itself narrows them), and the ionisation energies of three dichalcogenides were within 0.15 eV of the usual values on a substrate, so that with the narrow gaps their affinities came out 0.4 to 0.6 eV too large, while wide-gap BN's ionisation energy was 1.5 eV too small. Those tests were all without HSE06."}, "notes": ["Energies are for each Å² that the layer has in the crystal.", "The layers touch through hydrogen atoms and may be held by hydrogen bonds, which hold none of the crystals in our tests.", "Here k is in the reciprocal vectors of the layer's cell.", "The layer's gap and levels depend on the Hubbard U, and on the program: in our tests on three such layers, two programs' gaps differed by 0.03 to 0.5 eV.", "The layer's values leave out spin–orbit coupling.", "The free layer keeps the order of spins that it has within the crystal, and no other was tried.", "The shortest contact between the crystal's layers is H–O.", "The layer was relaxed with about 14 Å of vacuum between its images, keeping its symmetry, and wasn't tested for distortions or unstable vibrations. Its cell is converged to about 0.3% by its stress, with any steps made between relaxations in fixed cells.", "The space group and the ground state are the bulk crystal's, as are the sizes of the errors in the later notes, though their warnings about the method hold for the layer too.", "The remaining notes are on the crystal's structure and ground state.", "In our tests on oxides, the gap in r²SCAN with a U missed measured ones by 0.5 eV on average, and was about as often too wide as too narrow.", "r²SCAN+U+rVV10 can choose the wrong magnetic order, or give one to a crystal that really has none."], "caution": "Some of these results are doubtful; see the notes after them.", "structure": {"free_layer": {"layer_group_in_its_standard_setting": "p11a", "cell": {"a": 5.79, "b": 7.123, "gamma": 106.98}, "columns": ["element", "x", "y", "height_Å", "moment_within_its_sphere_μB"], "atoms": [["Mn", 0.7677, 0.9995, -1.867, -4.21], ["Mn", 0.7677, 0.4995, 1.867, 4.21], ["H", 0.5685, 0.901, -4.312, 0.0], ["H", 0.4517, 0.7169, -3.421, 0.0], ["H", 0.7094, 0.4683, -2.921, 0.0], ["H", 0.0827, 0.752, -2.477, 0.0], ["H", 0.2256, 0.9624, -1.929, 0.0], ["H", 0.2206, 0.5124, -0.715, 0.0], ["H", 0.0294, 0.7539, -0.368, 0.0], ["H", 0.0294, 0.2539, 0.368, 0.0], ["H", 0.2206, 0.0124, 0.715, 0.0], ["H", 0.2256, 0.4624, 1.929, 0.0], ["H", 0.0827, 0.252, 2.477, 0.0], ["H", 0.7094, 0.9684, 2.921, 0.0], ["H", 0.4517, 0.2169, 3.421, 0.0], ["H", 0.5685, 0.401, 4.312, 0.0], ["C", 0.1123, 0.3908, -2.656, 0.0], ["C", 0.2066, 0.3752, -1.244, 0.0], ["C", 0.2066, 0.8752, 1.244, 0.0], ["C", 0.1123, 0.8908, 2.656, 0.0], ["P", 0.5031, 0.3321, -1.199, 0.0], ["P", 0.5031, 0.8321, 1.199, 0.0], ["O", 0.6018, 0.8254, -3.58, -0.01], ["O", 0.1864, 0.5533, -3.246, 0.0], ["O", 0.9602, 0.2414, -3.118, -0.01], ["O", 0.6811, 0.5072, -2.022, 0.0], ["O", 0.4791, 0.1409, -1.926, -0.02], ["O", 0.0673, 0.8588, -1.9, -0.01], ["O", 0.0434, 0.2127, -0.568, -0.01], ["O", 0.5878, 0.8427, -0.22, -0.02], ["O", 0.5878, 0.3427, 0.22, 0.02], ["O", 0.0434, 0.7127, 0.568, 0.01], ["O", 0.0673, 0.3588, 1.9, 0.01], ["O", 0.4791, 0.6409, 1.926, 0.02], ["O", 0.6811, 0.0073, 2.022, 0.0], ["O", 0.9602, 0.7414, 3.118, 0.01], ["O", 0.1864, 0.0533, 3.246, 0.0], ["O", 0.6018, 0.3254, 3.58, 0.01]], "relaxed_in": "r²SCAN+U+rVV10 (U = 1.7 eV on Mn)"}, "bulk_crystal": {"cell": {"a": 5.742, "b": 15.526, "c": 7.801, "beta": 108.91}, "sites": [["Mn", "4e", 0.237, 0.1347, 0.4855], ["H", "4e", 0.0256, 0.7256, 0.7605], ["H", "4e", 0.0472, 0.5714, 0.8225], ["H", "4e", 0.2199, 0.6301, 0.9748], ["H", "4e", 0.2195, 0.6936, 0.5007], ["H", "4e", 0.2742, 0.0708, 0.9955], ["H", "4e", 0.4596, 0.5213, 0.1512], ["H", "4e", 0.445, 0.5531, 0.7108], ["C", "4e", 0.1394, 0.5731, 0.3596], ["C", "4e", 0.2086, 0.6677, 0.3677], ["P", "4e", 0.4876, 0.1792, 0.1641], ["O", "4e", 0.0201, 0.0446, 0.2811], ["O", "4e", 0.0342, 0.7138, 0.2242], ["O", "4e", 0.0567, 0.6282, 0.8808], ["O", "4e", 0.258, 0.5284, 0.4933], ["O", "4e", 0.2869, 0.1363, 0.0005], ["O", "4e", 0.4351, 0.2264, 0.666], ["O", "4e", 0.4576, 0.0415, 0.6626], ["O", "4e", 0.4889, 0.6327, 0.1585]], "relaxed_in": "r²SCAN+U+rVV10 (U = 1.7 eV on Mn)", "starting_structure": "a measured one from the Crystallography Open Database"}}, "values": {"exfoliation_energy_meV_per_Å2": 51.0, "exfoliation_energy_meV_per_atom": 57, "exfoliation_energy_without_relaxing_the_layer_meV_per_Å2": 72.6, "layer_band_gap_eV": 4.41, "layer_gap_is_direct": null, "layer_least_direct_gap_eV": 4.48, "layer_least_direct_gap_at": "a point near k = (0.41, −0.16)", "layer_band_gap_hse06_eV": 5.39, "layer_ionisation_energy_eV": 5.65, "layer_electron_affinity_eV": 1.24, "layer_magnetic_order": "antiferromagnetic", "layer_thickness_between_outermost_nuclei_Å": 8.62, "layer_strain_when_freed_percent": {"least": -8.7, "greatest": 1.9}, "layer_spacing_in_the_crystal_Å": 7.76, "shortest_contact_between_layers_Å": 1.54}, "ground_state": {"method": "r²SCAN+U+rVV10", "program": "dft", "energy_above_hull_meV_per_atom": 94, "magnetic_order": "antiferromagnetic", "kind_of_order_is_decided_in_this_method": false}, "notes_on_the_results": {"notes": ["The layer changes its shape when it's freed, with atoms moving by up to 0.7 Å.", "The layer's gap comes out indirect, with its valence top at Γ and its conduction bottom at k = (0.5, −0.5), but by under 0.1 eV, too little for the method to settle.", "In HSE06, by the DFT code, at the same positions and without spin–orbit coupling, the layer's gap is 5.39 eV. The crystal's gap in HSE06 is 5.45 eV.", "The remaining notes are on the crystal's structure and ground state.", "The magnetic order is undecided, since the lowest states are too close to rank with confidence."]}, "run_times": {"this_property": ["r²SCAN+U+rVV10 single point, 19 runs (spin-polarised): from 17 s to 61 s (both of those: 76 atoms, 24 k-points) on 16 vCPUs, summing to 9.6 min.", "r²SCAN+U+rVV10 single point, 3 runs (76 atoms, 24 k-points, spin-polarised): 4 s each on one H100 GPU, summing to 13 s.", "r²SCAN+U+rVV10 relaxation in a fixed cell, 13 runs (spin-polarised): from 34 s (38 atoms, 12 k-points, cell with vacuum, 11 steps) to 1.7 min (76 atoms, 24 k-points, 13 steps) on 16 vCPUs, summing to 15 min.", "r²SCAN+U+rVV10 relaxation in a fixed cell, 2 runs (38 atoms, 12 k-points, spin-polarised, cell with vacuum, 9 steps): 6 s each on one H100 GPU.", "r²SCAN+U+rVV10 single point with band energies, 3 runs (38 atoms, 16 k-points, spin-polarised, cell with vacuum): from 57 s (bands at 15 k-points) to 2.5 min (bands at 67 k-points) on 16 vCPUs (Intel Xeon), summing to 5.7 min.", "HSE06 single point with band energies, 2 runs (10 k-points, spin-polarised): 68 s (76 atoms, bands at 1 k-point) and 86 s (38 atoms, bands at 2 k-points, cell with vacuum) on 32 vCPUs (Intel Xeon).", "Together these used 9.6 vCPU-hours and 25 s of an H100."]}}